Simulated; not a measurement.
{"material": "amorphous Si₆₉P₁₆B₁₅ oxide", "nominal_atomic_percent": {"B": 4.99, "O": 66.72, "P": 5.32, "Si": 22.96}, "how_its_cells_were_made": "The learned potential PET-MAD-S 1.6 cooled 6 melts of about 98 atoms (starting temperature 4000 to 4500 K) at 110 to 120 K/ps, with its pressure corrected to DFT's, to 45% of their starting temperature, and then to 300 K in a few ps. VASP, in r²SCAN+rVV10 without spin, then relaxed each glass's atoms and volume at 0 K. Springs kept the hot anions from pairing. So fast a quench leaves more disorder than a real glass has, and the composition may really crystallise or unmix.", "cell": "Number 5 of 6. One cell's values scatter about the glass's.", "atoms_in_the_cell": {"B": 5, "O": 64, "P": 5, "Si": 22}, "structure": {"method": "A learned potential's quench, last relaxed in r²SCAN+rVV10 by our DFT code.", "cubic_cell_side_angstrom": 11.646, "positions_angstrom": {"B": [[1.54, 0.65, 9.73], [4.17, 1.3, 3.61], [3.69, 5.68, 4.95], [8.22, 0.41, 2.66], [0.41, 5.4, 7.76]], "O": [[1.25, 7.97, 0.77], [8.64, 5.85, 2.95], [2.81, 2.7, 6.41], [4.56, 2.53, 4.05], [6.11, 10.84, 7.83], [1.4, 4.37, 7.59], [4.02, 4.12, 2.09], [2.61, 11.47, 9.79], [10.95, 2.3, 3.51], [1.82, 3.69, 0.55], [4.56, 0.74, 2.46], [9.55, 0.46, 2.3], [3.88, 9.49, 7.7], [0.09, 11.51, 6.26], [11.43, 1.98, 1.0], [0.62, 3.42, 5.44], [4.91, 1.15, 6.51], [9.09, 2.98, 1.69], [9.35, 1.63, 8.8], [7.5, 4.51, 0.87], [0.87, 7.27, 4.9], [1.41, 9.91, 7.85], [5.98, 8.26, 8.66], [11.39, 3.62, 10.56], [5.88, 7.49, 11.15], [4.19, 0.84, 11.62], [7.03, 1.79, 7.81], [7.67, 10.78, 2.83], [2.57, 5.0, 5.49], [4.84, 1.09, 9.12], [8.21, 9.63, 0.51], [7.43, 1.5, 2.74], [2.51, 0.24, 6.99], [8.41, 3.93, 7.95], [2.35, 8.39, 3.1], [1.67, 3.54, 3.12], [7.55, 3.17, 9.93], [1.38, 1.62, 10.65], [4.76, 5.04, 4.48], [10.11, 6.9, 4.82], [6.38, 11.44, 0.68], [2.25, 7.52, 7.61], [11.49, 5.85, 6.59], [5.92, 9.07, 1.7], [10.44, 8.41, 11.54], [8.41, 6.98, 0.69], [0.02, 5.71, 8.99], [9.36, 5.25, 10.09], [4.85, 10.28, 10.04], [3.3, 0.67, 4.49], [11.39, 5.97, 11.61], [11.1, 4.9, 3.51], [3.86, 7.57, 1.1], [6.15, 2.41, 0.87], [11.01, 8.37, 6.7], [2.11, 5.9, 2.11], [2.48, 9.22, 5.71], [8.21, 8.1, 10.02], [6.18, 6.51, 1.96], [6.61, 3.86, 3.06], [0.68, 0.5, 8.66], [3.56, 7.01, 4.89], [6.93, 5.86, 9.33], [10.86, 7.18, 2.26]], "P": [[1.86, 3.86, 6.21], [2.5, 8.92, 7.27], [11.24, 7.23, 5.85], [8.19, 2.47, 8.61], [1.04, 11.39, 7.33]], "Si": [[7.67, 5.89, 1.63], [4.15, 0.1, 10.21], [2.43, 4.32, 1.91], [5.25, 9.68, 8.58], [5.39, 1.01, 1.07], [8.83, 8.3, 11.51], [10.15, 6.2, 3.33], [11.38, 7.4, 0.73], [10.22, 1.92, 2.09], [0.66, 2.73, 11.54], [7.05, 10.2, 1.46], [5.05, 3.9, 3.35], [2.29, 8.0, 4.65], [5.47, 7.66, 1.07], [8.02, 4.68, 9.41], [2.41, 7.46, 1.76], [0.22, 3.55, 3.83], [7.4, 3.03, 1.81], [10.95, 5.13, 10.32], [3.39, 1.17, 6.02], [5.76, 0.79, 7.83], [6.76, 7.42, 9.8]]}}, "density": {"method": "The volume that VASP's r²SCAN+rVV10 gave after the learned potential's quench.", "known_error": "It was 4% from the measured density (root mean square) in 45 oxide glasses and dense films.", "caution": "Some of these results are doubtful; see the notes after them.", "g_per_cm3": 1.95, "notes_on_the_results": {"caution": ["In this cell, 14% of the volume lies over 2.2 Å from any atom, where another cell of this glass has 3%. Such holes can put the density, the conductivity and the dielectric constants far under a dense film's."]}}, "thermal_conductivity": {"method": "Calculated by the harmonic theory of Allen and Feldman, in r²SCAN+rVV10 without spin, by our plane-wave PAW DFT code. That relaxed the cell's atoms again at its volume, to 0.003 eV/Å, and found its force constants by perturbation theory, at 500 eV and Γ. They were interpolated to 4×4×4 wavevectors, with the long-ranged forces of the Born charges. A mode's diffusivity sums its couplings to the others by the heat flux, and we gave that sum's delta function a Gaussian's standard deviation of 1.6 meV, which is four spacings of the lower half of the modes. The modes have Bose–Einstein statistics, and the structure is frozen at every temperature. Anharmonicity, the long free paths of sound waves, any electrons' heat and a film's interfaces are left out.", "known_error": "It usually reads low, and it failed its check on films. For about 55 bulk oxide glasses at room temperature, it gave a median 0.8 of the measured value, and 0.65 to 1.1 for eight in ten. About a quarter of those were measured as diffusivities, which we multiplied by our own heat capacities. For 19 oxide and nitride films the median was 0.8 too, but that range was 0.5 to 1.6, and it predicted the changes between one laboratory's films no better than assuming none. In–Zn and In–Ga–Zn oxides read 0.45 to 0.75, and no oxide of Hf or Zr could be checked. Other temperatures are nearly unchecked, and the cold values can be much lower still, as Si₃N₄'s was at 100 K.", "at_300_k_w_per_m_k": 0.654, "along_x_y_and_z_at_300_k_w_per_m_k": [0.671, 0.691, 0.601], "by_temperature_w_per_m_k": {"100 K": 0.333, "150 K": 0.457, "200 K": 0.543, "250 K": 0.606, "300 K": 0.654, "400 K": 0.722, "500 K": 0.765, "600 K": 0.794}}, "dielectric_response": {"method": "Perturbation theory in r²SCAN+rVV10 by our DFT code, on a shifted 2×2×2 mesh, with the ions' part from the harmonic modes at Γ. One soft mode can dominate that part in a cell.", "known_error": "These weren't themselves checked against measurements. In 356 oxide cells both constants were a median 2% above those of a method in VASP, whose static constant erred by about 25% against measured oxides. That one was 1.6 to 1.8 times too high for five of nine films with much La or Zr, and only 0.4 to 0.6 of the four highest measured constants, those of Nb₂O₅, SrTa₂O₆, LaLuO₃ and a bismuth borate.", "electronic_dielectric_constant": 1.99, "static_dielectric_constant": 3.42, "mean_born_charges_e": {"B": 2.2, "O": -1.52, "P": 3.28, "Si": 3.16}}, "run_times": ["r²SCAN+rVV10 relaxation, perturbation theory with a field and Allen–Feldman sums in our DFT code (96 atoms): 748 s on 16 vCPUs (AMD EPYC)."]}